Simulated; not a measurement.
{"formula": "Sr2ScVO6", "space_group": "Fm-3m", "property": "lattice thermal conductivity", "of": {"temperature_K": 300}, "method": {"name": "harmonic phonons by finite displacements in r²SCAN", "program": "Our DFT code for the forces and phonopy 4.13 for the interpolation, with our own scripts for the force constants and sums", "known_error": "In our tests of r²SCAN, 11 of 136 crystals with a measured structure had an imaginary mode, and in 7 crystals whose lowest mode was at 20i to 73i cm⁻¹, VASP's lay within 9 cm⁻¹ of it."}, "notes": ["The remaining notes are on the crystal's structure and ground state.", "The gap in r²SCAN is typically 20 to 30% too narrow, by our tests."], "caution": "Some of these results are doubtful; see the notes after them.", "structure": {"cell": {"a": 7.877}, "sites": [["Sr", "8c", 0.25, 0.25, 0.25], ["Sc", "4a", 0, 0, 0], ["V", "4b", 0.5, 0.5, 0.5], ["O", "24e", 0.2624, 0, 0]], "relaxed_in": "r²SCAN", "starting_structure": "a calculated one from the Alexandria database"}, "values": {"conductivity_W_per_m_K": null}, "ground_state": {"method": "r²SCAN", "program": "our DFT code", "energy_above_hull_meV_per_atom": 66, "magnetic_order": "none"}, "notes_on_the_results": {"notes": ["No conductivity was calculated, since the Boltzmann equation needs every phonon to be real.", "There are imaginary modes at 3 of the 6 wavevectors that were calculated. The lowest calculated mode is 98i cm⁻¹ at Γ. It has 100% of its kinetic energy on O. O moves furthest. So the crystal would distort at 0 K, unless zero-point motion prevents it. Heat can make such a structure stable, which harmonic phonons can't show."]}, "run_times": {"this_property": ["Our DFT code, r²SCAN single point, 5 runs (10 atoms, 256 k-points): 12 to 39 s each on 4 vCPUs (Intel Xeon), summing to 2.8 min.", "Our DFT code, r²SCAN single point, 20 runs: from 8 s (20 atoms, 128 k-points) to 66 s (40 atoms, 64 k-points) on 16 vCPUs, summing to 11 min.", "Our DFT code, r²SCAN DFPT permittivity and Born charges with their ground state (10 atoms, 5×5×5 k-mesh, further k-points of its own for the field's response): 25 s on 4 vCPUs (Intel Xeon).", "phonopy, phonon spectrum and thermal properties from given force constants (10 atoms): 4 s on 4 vCPUs (AMD EPYC).", "phonopy, phonon density of states from given force constants (10 atoms): 5 s on 4 vCPUs (AMD EPYC).", "Together these used 3.2 vCPU-hours."]}}